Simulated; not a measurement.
{"formula": "RbIrPbH6", "space_group": "P3m1", "property": "effective masses", "method": {"name": "r²SCAN without spin–orbit coupling or phonons, as the bare bands' conductivity masses, averaged over each edge's carriers at 300 K", "program": "The DFT code and BoltzTraP2 26.3.1", "known_error": "We have no test on the edges of a gap that may lie between d levels, whose masses depend strongly on the functional."}, "notes": ["A carrier's mass is the harmonic mean over directions.", "The distance to the next band is the least at one k-point, among the states within 0.1 eV of the edge.", "Spin–orbit coupling on its heavy atoms can change the masses markedly.", "Coordinates of k are in the reciprocal axes of the conventional cell.", "The remaining notes are on the crystal's structure and ground state.", "The gap in r²SCAN is typically 20 to 30% too narrow, by our tests.", "With spin–orbit coupling a gap in r²SCAN is usually too narrow, so it needn't be nearer the real one than the gap without."], "structure": {"cell": {"a": 5.137, "c": 5.648}, "sites": [["Rb", "1a", 0, 0, 0], ["Ir", "1b", "1/3", "2/3", 0.3957], ["Pb", "1c", "2/3", "1/3", 0.5318], ["H", "3d", 0.1779, 0.8221, 0.5567], ["H", "3d", 0.4818, 0.5182, 0.211]], "relaxed_in": "r²SCAN", "starting_structure": "a calculated one from the Alexandria database"}, "values": {"electron_mass_mₑ": 0.81, "electron_masses_by_direction_mₑ": {"in the ab plane": 0.58, "along c": 3.4}, "electron_density_of_states_mass_mₑ": 2.3, "effective_density_of_conduction_states_at_300_K_per_cm3": 8.8e+19, "conduction_bottom_at": "L", "distance_to_the_next_conduction_band_eV": 2.24, "hole_mass_mₑ": 3.0, "hole_masses_by_direction_mₑ": {"in the ab plane": 4.6, "along c": 1.7}, "hole_density_of_states_mass_mₑ": 9.1, "effective_density_of_valence_states_at_300_K_per_cm3": 6.8e+20, "valence_top_at": "near k = (0.25, 0.25, 0)", "distance_to_the_next_valence_band_eV": 0.75}, "ground_state": {"method": "r²SCAN", "program": "dft", "energy_above_hull_meV_per_atom": 28, "magnetic_order": "none"}, "notes_on_the_results": {"notes": ["The remaining notes are on the crystal's structure and ground state.", "The crystal lies 28 meV per atom above another structure of this formula, one from our own calculations in space group P4/nmm."]}, "run_times": {"this_property": ["r²SCAN single point with band energies, 2 runs (9 atoms, 100 k-points): 7 s (bands at 1 k-point) and 8 s (bands at 62 k-points) on 4 vCPUs (AMD EPYC).", "r²SCAN single point with band energies, 4 runs (9 atoms, 100 k-points): from 6 s (bands at 257 k-points) to 10 s (bands at 320 k-points) on 16 vCPUs (AMD EPYC), summing to 32 s.", "BoltzTraP2, band interpolation and Boltzmann transport (9 atoms, 2 bands, 563 irreducible k-points): 6 s on 4 vCPUs (AMD EPYC).", "Together these used 9.9 vCPU-minutes."]}}